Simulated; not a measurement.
{"formula": "InGaI2", "space_group": "R-3m", "property": "refractive index and optical absorption", "method": {"name": "r²SCAN+rVV10 by independent particles, moved to HSE06's gap, without excitons, local fields, phonons or spin–orbit coupling", "program": "dft", "known_error": "In our tests on 54 crystals with direct gaps over 1.2 eV, it missed the refractive index measured below the gap by 3% on average, while Abbe numbers were about a quarter too high, and absorption near the edge was often only half the measured."}, "notes": ["If p, d or f levels of I form a band edge, spin–orbit coupling mixes them, which can shrink the spread between polarisations.", "The onsets share the error of HSE06's gap. In our tests on 31 oxides and halides of Zn, Cd, Ga, In, Ge, Sn or Sb, HSE06's gap was nearly always narrower than the measured one, by 0.55 eV on average.", "Coordinates of k are in the reciprocal axes of the conventional cell.", "The remaining notes are on the crystal's structure and ground state.", "The gap of a halide in r²SCAN+rVV10 is typically 25 to 35% too narrow, by our tests."], "caution": "Some of these results are doubtful; see the notes after them.", "structure": {"cell": {"a": 4.696, "c": 23.477}, "sites": [["In", "3a", 0, 0, 0], ["Ga", "3b", 0, 0, 0.5], ["I", "6c", 0, 0, 0.2443]], "relaxed_in": "r²SCAN+rVV10", "starting_structure": "a calculated one from the Alexandria database"}, "values": {"refractive_index_at_long_wavelengths": 2.81, "electronic_permittivity": 7.87, "refractive_index_at_589_nm": 3.31, "refractive_index_at_589_nm_by_polarisation": {"across c": 3.29, "along c": 3.35}, "birefringence_at_long_wavelengths": 0.028, "birefringence_at_589_nm": 0.06, "abbe_number": null, "onset_of_direct_absorption_at_1_per_μm_eV": 1.71, "onset_above_band_gap_eV": 0.14, "onset_of_direct_absorption_at_10_per_μm_eV": 2.62, "direct_absorption_at_589_nm_per_μm": 3.2, "efficiency_of_an_ideal_solar_cell_0.5_μm_thick_by_direct_absorption_percent": 25.2}, "ground_state": {"method": "r²SCAN+rVV10", "program": "dft", "energy_above_hull_meV_per_atom": 106, "magnetic_order": "none"}, "notes_on_the_results": {"notes": ["Every transition is moved up by 0.32 eV, which makes the least direct gap 1.63 eV, as in HSE06. The band gap in HSE06 is 1.57 eV, and without phonons nothing is absorbed between the two.", "The transition across r²SCAN+rVV10's least direct gap, at the zone-boundary point k = (0, 0.5, 1), is allowed: its Kane energy 2|p|²/m is 1.04 eV, as a mean over polarisations (1.5 across c and 0.15 along c).", "Some polarisation reaches 1 per μm at 1.69 eV, and at 1.77 eV all of them do, a spread of 0.09 eV. By axis, it is first reached at 1.69 eV across c and 1.77 eV along c.", "Up to 9 eV, the mean ε₂, smoothed by 0.1 eV, has peaks of 15 at 3.7 eV and 4.4 at 7.5 eV.", "Light of 589 nm lies above the direct gap, so the index there is the real part of a complex one, which we haven't tested and which can change fast with the wavelength. The mean index rises by 0.4078 from 656 to 486 nm, for an Abbe number of 5.7, which doesn't count, since the crystal absorbs at or near those wavelengths.", "Sunlight (AM1.5G) offers 26.5 mA/cm² above the band gap of 1.57 eV, of which a film 500 nm thick on a mirror, with no reflection at its front, absorbs 21.6 by direct transitions. With only the radiative loss of a perfect absorber with that gap, a film's efficiency would be 25.2%.", "Spin–orbit coupling, which is left out, narrows the least direct gap by 0.06 eV, and may move the onsets by as much."]}, "run_times": {"this_property": ["HSE06 single point (4 atoms, 108 k-points): 15 s on 16 vCPUs (Intel Xeon).", "r²SCAN+rVV10 single point with independent-particle optics (4 atoms, 108 k-points, 56 bands, k·p interpolation between the k-points): 38 s on 4 vCPUs (Intel Xeon).", "r²SCAN+rVV10 single point with independent-particle optics (4 atoms, 108 k-points, 1 k-point for the optics, 8 empty bands): 14 s on 4 vCPUs (Intel Xeon).", "Together these used 7.5 vCPU-minutes."]}}